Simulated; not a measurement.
{"formula": "Hf2TiZn6", "space_group": "P6/mmm", "property": "magnetic ground state among collinear orders", "method": {"name": "r²SCAN", "program": "dft", "known_error": "On metals with no moment on V to Ni or in an f shell in our tests, it told rightly whether a magnet has a net moment or is an antiferromagnet in 4 of 7, gave moments to 7 of 18 that have no magnetic order, and made weak magnets' moments several times too large. Its competing phases and elements may have used any of our builds. Put on one zero, their energies agreed within 0.13 meV per atom in nine of ten, but about one magnetic run in fifty ended in another state."}, "notes": ["The moments are spins alone, and a site's is that within a sphere whose radius is about 0.4 of its atom's shortest bond.", "The values with spin–orbit coupling rest on a further run, with no atom moved and the spins started along c. All the others leave it out.", "r²SCAN can give a metal moments that are too large, or that the real one lacks, and can choose the wrong order."], "caution": "Some of these results are doubtful; see the notes after them.", "structure": {"cell": {"a": 7.381, "c": 3.06}, "sites": [["Hf", "2c", "1/3", "2/3", 0], ["Ti", "1a", 0, 0, 0], ["Zn", "6k", 0.3303, 0, 0.5]], "relaxed_in": "r²SCAN", "starting_structure": "a calculated one from the Alexandria database"}, "values": {"magnetic_order": "antiferromagnetic", "kind_of_order_is_decided_in_this_method": false, "net_moment_μB_per_formula_unit": 0.0, "site_moments_μB": {"Ti": [0.61, -0.61]}, "with_spin_orbit": {"sizes_of_spin_moments_μB": {"Ti": 0.59}}, "without_it_on_the_same_k_points": {"sizes_of_spin_moments_μB": {"Ti": 0.59}}, "list_of_orders": [{"order": "the ground state's order (spins opposed in none of the Ti–Ti pairs at 3.05 Å and 1/3 at 7.39 Å)", "energy_meV_per_magnetic_atom": 0.0}, {"order": "spins opposed in none of the Ti–Ti pairs at 3.05 Å and 2/3 at 7.39 Å", "energy_meV_per_magnetic_atom": 0.0}, {"order": "parallel spins", "energy_meV_per_magnetic_atom": 0}, {"order": "spins opposed in half of the Ti–Ti pairs at 3.05 Å and 2/3 at 7.39 Å (0.3 μB on Ti)", "energy_meV_per_magnetic_atom": 13.0}]}, "ground_state": {"method": "r²SCAN", "program": "dft", "energy_above_hull_meV_per_atom": 40}, "notes_on_the_results": {"notes": ["By their coarse meshes of k-points, the list's energies can be several meV off.", "The magnetic order is undecided, since the lowest states are too close to rank with confidence. One of them has a net moment of 0.7 μB per formula unit, and the values are for another. Spins are parallel out to 6.12 Å, and opposed in 1/3 of the Ti–Ti pairs at 7.38 Å and in 1/3 at 7.99 Å. The spins form (100) layers 6.4 Å apart, two up and two down.", "This is the lowest state found from eight collinear starts. The list's distances and energies, per Ti, are from rougher runs with fewer k-points, on the structure relaxed from parallel spins. With the two compared states relaxed and with the full k-points, this state lies 0.6 meV per Ti below parallel spins. The list leaves out the state without moments, which lies at +17.4."]}}